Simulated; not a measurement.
{"series": "Wet etching of Si(CH₃)₃–NHSiH₃, with 3 further water molecules", "what_changes": "the etchant", "about": "These values are gathered from the members' own records, and the series may have further members that aren't given here. A pair of members is compared in the methods that have both. The methods disagree on it if two put it in opposite orders, each by more than any stated margin, and it's otherwise too close to tell if one is within that margin. Signs are counted likewise. A percentage is null where the mean size is within the margin. Agreement between methods doesn't show that they're right.", "quantities": [{"quantity": "the free-energy barrier at 25 °C, in kJ/mol, as the largest rise from the separate reactants, their complex or an intermediate", "methods_and_checks": ["Each cluster is a free molecule, whose name gives the bond that breaks after a dash, or as atoms 1 and 2 of its SMILES, and one step's rate isn't a film's etch rate. The functionals' values are def2-TZVPD single points by PySCF 2.15.1, in SMD water unless another continuum is named, on B3LYP-D4's structures, which a learned potential proposed, and with B3LYP-D4's vibrations. Any CCSD(T) is Psi4 1.11's DLPNO, with MP2's correction to the basis limit and ωB97M-V's solvation. The separate reactants are the cluster alone, and the etchant with its waters, each at 1 mol/L but for water, which is pure. Every method's barrier is along the path whose top is the lowest found by ωB97M-V, though it may start from a minimum beside that path, and every method's highest free energy is on that same path, which needn't be the lowest by the other methods. These calculations missed their check against measurements. ωB97M-V's barriers are 13 kJ/mol (17%) off on average for molecules in water, and order 49 of 53 clearly different pairs rightly, but its differences are about as far off as the measured ones are large. Against films' etch rates it's 27 kJ/mol (30%) off for Si, Ge and their compounds, and 44 (54%) too low for metals' oxides. It orders only 24 of 35 clear pairs of films rightly, and wrongly makes nitride faster than silica in dilute HF, and Ge slower than Si in H₂O₂.", {"for": ["OH⁻", "H₃O⁺ (hydrolysis)", "water, helped by H₃PO₄", "water, helped by NH₃", "OH⁻ with N(CH₃)₄⁺"], "about": "Water's own path also runs in such a bath, so a barrier above water's doesn't mean that this etchant slows the step."}, {"for": ["two HF", "HF with H₃O⁺", "F⁻ with NH₄⁺", "HF₂⁻ with NH₄⁺", "HF with HCl", "HF with H₃PO₄", "H₃PO₄ with H₃O⁺", "OH⁻ with N(CH₃)₄⁺"], "about": "The etchant's parts start together, and the cost of bringing them together from a dilute bath is left out."}], "members": [{"member": "water", "note": "Direct.", "ωB97M-V": 120.8, "PBE0-D3(BJ)": 121.7, "r²SCAN-D4": 115.9, "LC-ωPBE-D3(BJ)": 121.2, "ωB97M-V in C-PCM": 134.1}, {"member": "OH⁻", "note": "Associative.", "ωB97M-V": 92.5, "PBE0-D3(BJ)": 96.9, "r²SCAN-D4": 86.1, "LC-ωPBE-D3(BJ)": 101.3, "ωB97M-V in C-PCM": 95.0}, {"member": "H₃O⁺ (hydrolysis)", "note": "Associative.", "ωB97M-V": 32.5, "PBE0-D3(BJ)": 39.3, "LC-ωPBE-D3(BJ)": 36.9, "ωB97M-V in C-PCM": 31.3}, {"member": "HF", "note": "Associative.", "ωB97M-V": 41.7, "PBE0-D3(BJ)": 48.3, "r²SCAN-D4": 45.4, "LC-ωPBE-D3(BJ)": 39.9, "ωB97M-V in C-PCM": 65.2}, {"member": "F⁻", "note": "Direct.", "ωB97M-V": 105.3, "PBE0-D3(BJ)": 105.8, "r²SCAN-D4": 95.8, "LC-ωPBE-D3(BJ)": 110.2, "ωB97M-V in C-PCM": 112.2}, {"member": "HF₂⁻", "note": "Associative.", "ωB97M-V": 86.4, "PBE0-D3(BJ)": 91.2, "r²SCAN-D4": 82.8, "LC-ωPBE-D3(BJ)": 89.2, "ωB97M-V in C-PCM": 98.3}, {"member": "two HF", "note": "Associative. Its zero leaves out the coming together of HF and HF from a dilute bath, whose free energy is +4 kJ/mol by ωB97M-V at 1 mol/L, from three waters round each.", "ωB97M-V": 31.6, "PBE0-D3(BJ)": 40.3, "r²SCAN-D4": 37.0, "LC-ωPBE-D3(BJ)": 34.8, "ωB97M-V in C-PCM": 38.8}, {"member": "H₂F₃⁻", "note": "Direct.", "ωB97M-V": 52.2, "PBE0-D3(BJ)": 61.1, "r²SCAN-D4": 54.2, "LC-ωPBE-D3(BJ)": 54.7, "ωB97M-V in C-PCM": 75.1}, {"member": "HF with H₃O⁺", "note": "Direct. Its zero leaves out the coming together of HF and H₃O⁺ from a dilute bath, whose free energy is +21 kJ/mol by ωB97M-V at 1 mol/L, from three waters round each.", "ωB97M-V": 27.2, "PBE0-D3(BJ)": 36.0, "r²SCAN-D4": 28.2, "LC-ωPBE-D3(BJ)": 30.9, "ωB97M-V in C-PCM": 37.4}, {"member": "F⁻ with NH₄⁺", "note": "Associative. Its zero leaves out the coming together of F⁻ and NH₄⁺ from a dilute bath, whose free energy is −6 kJ/mol by ωB97M-V at 1 mol/L, from three waters round each.", "ωB97M-V": 82.2, "PBE0-D3(BJ)": 85.8, "r²SCAN-D4": 84.8, "LC-ωPBE-D3(BJ)": 85.7, "ωB97M-V in C-PCM": 90.5}, {"member": "HF₂⁻ with NH₄⁺", "note": "Direct. Its zero leaves out the coming together of HF₂⁻ and NH₄⁺ from a dilute bath, whose free energy is +11 kJ/mol by ωB97M-V at 1 mol/L, from three waters round each.", "ωB97M-V": 62.3, "PBE0-D3(BJ)": 67.2, "r²SCAN-D4": 62.3, "LC-ωPBE-D3(BJ)": 60.0, "ωB97M-V in C-PCM": 82.3}, {"member": "HF with HCl", "note": "Direct. Its zero leaves out the coming together of Cl⁻, H₃O⁺ and HF from a dilute bath, whose free energy is +45 kJ/mol by ωB97M-V at 1 mol/L, from three waters round each.", "ωB97M-V": 34.3, "PBE0-D3(BJ)": 45.1, "r²SCAN-D4": 38.7, "LC-ωPBE-D3(BJ)": 40.0, "ωB97M-V in C-PCM": 38.6}, {"member": "HF with H₃PO₄", "note": "Direct. Its zero leaves out the coming together of HF and H₃PO₄ from a dilute bath, whose free energy is +3 kJ/mol by ωB97M-V at 1 mol/L, from three waters round each. Its record lists a doubt.", "ωB97M-V": 34.0, "PBE0-D3(BJ)": 39.7, "r²SCAN-D4": 32.6, "LC-ωPBE-D3(BJ)": 34.5, "ωB97M-V in C-PCM": 51.4}, {"member": "H₃PO₄", "note": "Direct.", "ωB97M-V": 46.1, "PBE0-D3(BJ)": 50.0, "r²SCAN-D4": 48.9, "LC-ωPBE-D3(BJ)": 46.9, "ωB97M-V in C-PCM": 60.9}, {"member": "H₂PO₄⁻", "note": "Direct.", "ωB97M-V": 84.7, "PBE0-D3(BJ)": 88.2, "r²SCAN-D4": 85.0, "LC-ωPBE-D3(BJ)": 83.5, "ωB97M-V in C-PCM": 115.2}, {"member": "H₃PO₄ with H₃O⁺", "note": "Direct. Its zero leaves out the coming together of H₃PO₄ and H₃O⁺ from a dilute bath, whose free energy is +10 kJ/mol by ωB97M-V at 1 mol/L, from three waters round each.", "ωB97M-V": 26.0, "PBE0-D3(BJ)": 36.8, "r²SCAN-D4": 29.6, "LC-ωPBE-D3(BJ)": 32.3, "ωB97M-V in C-PCM": 36.2}, {"member": "water, helped by H₃PO₄", "note": "Direct.", "ωB97M-V": 47.9, "PBE0-D3(BJ)": 50.5, "r²SCAN-D4": 48.1, "LC-ωPBE-D3(BJ)": 47.8, "ωB97M-V in C-PCM": 63.7}, {"member": "water, helped by NH₃", "note": "Associative.", "ωB97M-V": 116.9, "PBE0-D3(BJ)": 114.7, "r²SCAN-D4": 107.8, "LC-ωPBE-D3(BJ)": 115.8, "ωB97M-V in C-PCM": 127.2}, {"member": "OH⁻ with N(CH₃)₄⁺", "note": "Associative. Its zero leaves out the coming together of C₄H₁₂N⁺ and OH⁻ from a dilute bath, whose free energy is +6 kJ/mol by ωB97M-V at 1 mol/L, from three waters round each.", "ωB97M-V": 88.7, "PBE0-D3(BJ)": 93.1, "r²SCAN-D4": 85.2, "LC-ωPBE-D3(BJ)": 97.0, "ωB97M-V in C-PCM": 87.7}, {"member": "HO₂⁻, keeping its O–O bond", "note": "Direct.", "ωB97M-V": 95.0, "PBE0-D3(BJ)": 97.9, "r²SCAN-D4": 86.1, "LC-ωPBE-D3(BJ)": 102.9, "ωB97M-V in C-PCM": 97.1}]}, {"quantity": "the path's highest free energy above the separate reactants at 25 °C, in kJ/mol", "methods_and_checks": ["Each cluster is a free molecule, whose name gives the bond that breaks after a dash, or as atoms 1 and 2 of its SMILES, and one step's rate isn't a film's etch rate. The functionals' values are def2-TZVPD single points by PySCF 2.15.1, in SMD water unless another continuum is named, on B3LYP-D4's structures, which a learned potential proposed, and with B3LYP-D4's vibrations. Any CCSD(T) is Psi4 1.11's DLPNO, with MP2's correction to the basis limit and ωB97M-V's solvation. The separate reactants are the cluster alone, and the etchant with its waters, each at 1 mol/L but for water, which is pure. Every method's barrier is along the path whose top is the lowest found by ωB97M-V, though it may start from a minimum beside that path, and every method's highest free energy is on that same path, which needn't be the lowest by the other methods. These calculations missed their check against measurements. ωB97M-V's barriers are 13 kJ/mol (17%) off on average for molecules in water, and order 49 of 53 clearly different pairs rightly, but its differences are about as far off as the measured ones are large. Against films' etch rates it's 27 kJ/mol (30%) off for Si, Ge and their compounds, and 44 (54%) too low for metals' oxides. It orders only 24 of 35 clear pairs of films rightly, and wrongly makes nitride faster than silica in dilute HF, and Ge slower than Si in H₂O₂.", {"for": ["OH⁻", "H₃O⁺ (hydrolysis)", "water, helped by H₃PO₄", "water, helped by NH₃", "OH⁻ with N(CH₃)₄⁺"], "about": "Water's own path also runs in such a bath, so a barrier above water's doesn't mean that this etchant slows the step."}, {"for": ["two HF", "HF with H₃O⁺", "F⁻ with NH₄⁺", "HF₂⁻ with NH₄⁺", "HF with HCl", "HF with H₃PO₄", "H₃PO₄ with H₃O⁺", "OH⁻ with N(CH₃)₄⁺"], "about": "The etchant's parts start together, and the cost of bringing them together from a dilute bath is left out."}], "members": [{"member": "water", "ωB97M-V": 120.8, "PBE0-D3(BJ)": 121.7, "r²SCAN-D4": 115.9, "LC-ωPBE-D3(BJ)": 121.2, "ωB97M-V in C-PCM": 134.1}, {"member": "OH⁻", "ωB97M-V": 92.5, "PBE0-D3(BJ)": 96.9, "r²SCAN-D4": 86.1, "LC-ωPBE-D3(BJ)": 101.3, "ωB97M-V in C-PCM": 95.0}, {"member": "H₃O⁺ (hydrolysis)", "ωB97M-V": 32.5, "PBE0-D3(BJ)": 39.3, "LC-ωPBE-D3(BJ)": 36.9, "ωB97M-V in C-PCM": 31.3}, {"member": "HF", "ωB97M-V": 41.7, "PBE0-D3(BJ)": 48.3, "r²SCAN-D4": 45.4, "LC-ωPBE-D3(BJ)": 39.9, "ωB97M-V in C-PCM": 65.2}, {"member": "F⁻", "ωB97M-V": 105.3, "PBE0-D3(BJ)": 105.8, "r²SCAN-D4": 95.8, "LC-ωPBE-D3(BJ)": 110.2, "ωB97M-V in C-PCM": 112.2}, {"member": "HF₂⁻", "ωB97M-V": 86.4, "PBE0-D3(BJ)": 91.2, "r²SCAN-D4": 82.8, "LC-ωPBE-D3(BJ)": 89.2, "ωB97M-V in C-PCM": 98.3}, {"member": "two HF", "ωB97M-V": 31.6, "PBE0-D3(BJ)": 40.3, "r²SCAN-D4": 37.0, "LC-ωPBE-D3(BJ)": 34.8, "ωB97M-V in C-PCM": 38.8}, {"member": "H₂F₃⁻", "ωB97M-V": 52.2, "PBE0-D3(BJ)": 61.1, "r²SCAN-D4": 54.2, "LC-ωPBE-D3(BJ)": 54.7, "ωB97M-V in C-PCM": 75.1}, {"member": "HF with H₃O⁺", "ωB97M-V": 18.9, "PBE0-D3(BJ)": 26.7, "r²SCAN-D4": 24.9, "LC-ωPBE-D3(BJ)": 21.7, "ωB97M-V in C-PCM": 24.2}, {"member": "F⁻ with NH₄⁺", "ωB97M-V": 82.2, "PBE0-D3(BJ)": 85.8, "r²SCAN-D4": 84.8, "LC-ωPBE-D3(BJ)": 85.7, "ωB97M-V in C-PCM": 90.5}, {"member": "HF₂⁻ with NH₄⁺", "ωB97M-V": 62.3, "PBE0-D3(BJ)": 67.2, "r²SCAN-D4": 62.3, "LC-ωPBE-D3(BJ)": 60.0, "ωB97M-V in C-PCM": 82.3}, {"member": "HF with HCl", "ωB97M-V": 17.2, "PBE0-D3(BJ)": 26.8, "r²SCAN-D4": 25.9, "LC-ωPBE-D3(BJ)": 21.3, "ωB97M-V in C-PCM": 21.1}, {"member": "HF with H₃PO₄", "ωB97M-V": 34.0, "PBE0-D3(BJ)": 36.3, "r²SCAN-D4": 32.6, "LC-ωPBE-D3(BJ)": 32.6, "ωB97M-V in C-PCM": 51.4}, {"member": "H₃PO₄", "ωB97M-V": 46.1, "PBE0-D3(BJ)": 50.0, "r²SCAN-D4": 48.9, "LC-ωPBE-D3(BJ)": 46.9, "ωB97M-V in C-PCM": 60.9}, {"member": "H₂PO₄⁻", "ωB97M-V": 84.7, "PBE0-D3(BJ)": 88.2, "r²SCAN-D4": 85.0, "LC-ωPBE-D3(BJ)": 83.5, "ωB97M-V in C-PCM": 115.2}, {"member": "H₃PO₄ with H₃O⁺", "ωB97M-V": 24.4, "PBE0-D3(BJ)": 27.6, "r²SCAN-D4": 28.1, "LC-ωPBE-D3(BJ)": 28.6, "ωB97M-V in C-PCM": 36.2}, {"member": "water, helped by H₃PO₄", "ωB97M-V": 47.9, "PBE0-D3(BJ)": 50.5, "r²SCAN-D4": 48.1, "LC-ωPBE-D3(BJ)": 47.8, "ωB97M-V in C-PCM": 63.7}, {"member": "water, helped by NH₃", "ωB97M-V": 116.9, "PBE0-D3(BJ)": 114.7, "r²SCAN-D4": 107.8, "LC-ωPBE-D3(BJ)": 115.8, "ωB97M-V in C-PCM": 127.2}, {"member": "OH⁻ with N(CH₃)₄⁺", "ωB97M-V": 88.7, "PBE0-D3(BJ)": 93.1, "r²SCAN-D4": 85.2, "LC-ωPBE-D3(BJ)": 97.0, "ωB97M-V in C-PCM": 87.7}, {"member": "HO₂⁻, keeping its O–O bond", "ωB97M-V": 95.0, "PBE0-D3(BJ)": 97.9, "r²SCAN-D4": 86.1, "LC-ωPBE-D3(BJ)": 102.9, "ωB97M-V in C-PCM": 97.1}]}, {"quantity": "the free energy of the whole reaction with the neutral reagent, between separate molecules with no explicit water at 25 °C, in kJ/mol", "methods_and_checks": ["Each cluster is a free molecule, whose name gives the bond that breaks after a dash, or as atoms 1 and 2 of its SMILES, and one step's rate isn't a film's etch rate. The functionals' values are def2-TZVPD single points by PySCF 2.15.1, in SMD water unless another continuum is named, on B3LYP-D4's structures, which a learned potential proposed, and with B3LYP-D4's vibrations. Any CCSD(T) is Psi4 1.11's DLPNO, with MP2's correction to the basis limit and ωB97M-V's solvation. The separate reactants are the cluster alone, and the etchant with its waters, each at 1 mol/L but for water, which is pure.", "Against eight measured equilibria, ωB97M-V's net reactions are 28 kJ/mol (109%) too favourable for the four in which HF replaces a borate's OH, and 6 (47%) off on average for the rest.", {"for": ["HF"], "about": "Against the NBS tables (Wagman et al., J. Phys. Chem. Ref. Data 11, Suppl. 2, 1982), ωB97M-V in SMD hydrates a lone HF 14 kJ/mol (43%) too weakly, and a water 4 kJ/mol (16%) too strongly, which by itself makes the side with HF too high."}], "members": [{"member": "water", "ωB97M-V": -39.5, "PBE0-D3(BJ)": -35.5, "r²SCAN-D4": -41.7, "LC-ωPBE-D3(BJ)": -34.5, "CCSD(T)": -37.3, "ωB97M-V in C-PCM": -43.5}, {"member": "HF", "ωB97M-V": -83.9, "PBE0-D3(BJ)": -78.3, "r²SCAN-D4": -87.9, "LC-ωPBE-D3(BJ)": -78.2, "CCSD(T)": -80.8, "ωB97M-V in C-PCM": -85.0}, {"member": "H₃PO₄", "ωB97M-V": -49.4, "PBE0-D3(BJ)": -46.3, "r²SCAN-D4": -49.7, "LC-ωPBE-D3(BJ)": -48.3, "CCSD(T)": -48.2, "ωB97M-V in C-PCM": -50.7}], "agreement": {"margin": 4.0, "all methods": {"on_each_member's_sign": {"agree": 3, "disagree": 0}, "on_each_pair's_order": {"agree": 3, "disagree": 0}}, "PBE0-D3(BJ) against ωB97M-V": {"on_each_member's_sign": {"agree": 3, "disagree": 0}, "on_each_pair's_order": {"agree": 3, "disagree": 0}, "mean_difference": 4.23, "mean_absolute_difference_as_percent_of_the_mean_size": 7.3, "mean_absolute_difference_in_changes_between_members_as_percent_of_their_mean_size": 5.6}, "r²SCAN-D4 against ωB97M-V": {"on_each_member's_sign": {"agree": 3, "disagree": 0}, "on_each_pair's_order": {"agree": 3, "disagree": 0}, "mean_difference": -2.17, "mean_absolute_difference_as_percent_of_the_mean_size": 3.8, "mean_absolute_difference_in_changes_between_members_as_percent_of_their_mean_size": 8.3}, "LC-ωPBE-D3(BJ) against ωB97M-V": {"on_each_member's_sign": {"agree": 3, "disagree": 0}, "on_each_pair's_order": {"agree": 3, "disagree": 0}, "mean_difference": 3.93, "mean_absolute_difference_as_percent_of_the_mean_size": 6.8, "mean_absolute_difference_in_changes_between_members_as_percent_of_their_mean_size": 10.4}, "CCSD(T) against ωB97M-V": {"on_each_member's_sign": {"agree": 3, "disagree": 0}, "on_each_pair's_order": {"agree": 3, "disagree": 0}, "mean_difference": 2.17, "mean_absolute_difference_as_percent_of_the_mean_size": 3.8, "mean_absolute_difference_in_changes_between_members_as_percent_of_their_mean_size": 4.3}, "ωB97M-V in C-PCM against ωB97M-V": {"on_each_member's_sign": {"agree": 3, "disagree": 0}, "on_each_pair's_order": {"agree": 3, "disagree": 0}, "mean_difference": -2.13, "mean_absolute_difference_as_percent_of_the_mean_size": 3.7, "mean_absolute_difference_in_changes_between_members_as_percent_of_their_mean_size": 6.5}}}]}